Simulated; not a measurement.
{"formula": "AlP", "space_group": "P4_2/mnm", "property": "phonon spectrum", "method": {"name": "harmonic phonons by finite displacements in r²SCAN", "program": "The DFT code for the forces and phonopy 4.13 for the interpolation, with our own scripts for the force constants and sums", "known_error": "In our tests of r²SCAN on insulators without moments, the highest optical frequency at Γ, without any longitudinal shift, was typically 1.3% from the measured one (91 crystals) and the entropy at 298 K 1.2% (62), with nine in ten within about 6 and 4%, but one soft polar mode was 30% too low."}, "notes": ["The force constants are from frozen waves at 7 distinct wavevectors, on a superlattice that is at least 15 Å across.", "The LO–TO splitting is from Born charges and ε∞ found by perturbation theory with r²SCAN.", "The optical frequencies at Γ are without the shift of the longitudinal modes.", "The sums over the modes are given whether or not the crystal survives to each temperature, and leave out anharmonicity and thermal expansion.", "An instability between the calculated wavevectors could be missed, as could a weak one to a uniform strain.", "The Debye temperature is that of a Debye spectrum with the same mean frequency, and can lie far from the usual one, which rests on the sound waves.", "The dispersion's lines are in the reciprocal axes of the conventional cell, and run from Γ up to the wave that doubles the primitive cell. A point with * is interpolated, which is least sure for the lowest branches, and can make a real mode imaginary. At ζ = 0 the longitudinal modes have their shift for that direction.", "The remaining notes are on the crystal's structure and ground state.", "The gap in r²SCAN is typically 20 to 30% too narrow, by our tests."], "structure": {"cell": {"a": 6.643, "c": 3.898}, "sites": [["Al", "4f", 0.1721, 0.1721, 0], ["P", "4g", 0.1872, 0.8128, 0]], "relaxed_in": "r²SCAN", "starting_structure": "a calculated one from the Alexandria database"}, "values": {"has_imaginary_modes": false, "highest_frequency_cm-1": 521, "optical_frequencies_at_gamma_cm-1": [51, 104, 104, 159, 193, 197, 270, 270, 340, 356, 393, 396, 396, 398, 427, 429, 429, 438, 438, 465, 466], "highest_longitudinal_frequency_at_gamma_cm-1": 521, "frequencies_at_zone_boundary_cm-1": {"X": [84, 84, 90, 90, 143, 143, 167, 167, 181, 181, 315, 315, 352, 352, 396, 396, 430, 430, 450, 450, 457, 457, 465, 465], "A": [99, 99, 121, 121, 147, 147, 161, 161, 329, 329, 350, 350, 361, 361, 399, 399, 410, 410, 418, 418, 430, 430, 453, 453], "R": [108, 108, 145, 145, 164, 164, 194, 194, 310, 310, 315, 315, 352, 352, 374, 374, 421, 421, 430, 430, 431, 431, 450, 450], "M": [119, 119, 125, 125, 128, 128, 156, 156, 218, 218, 272, 272, 346, 346, 419, 419, 433, 433, 435, 435, 442, 442, 491, 491], "Z": [140, 140, 169, 169, 176, 176, 210, 210, 282, 282, 303, 303, 344, 344, 346, 346, 423, 423, 425, 425, 437, 437, 460, 460]}, "dispersion_cm-1": {"(ζ, 0, 0)": {"ζ = 0": [0, 0, 0, 51, 104, 104, 159, 193, 197, 270, 273, 340, 356, 393, 396, 397, 398, 427, 429, 438, 438, 465, 466, 491], "ζ = 1/8*": [23, 23, 46, 63, 103, 109, 158, 190, 192, 263, 277, 341, 355, 376, 395, 397, 417, 427, 432, 437, 439, 465, 465, 489], "ζ = 1/4*": [47, 47, 83, 93, 100, 120, 156, 180, 184, 243, 288, 344, 346, 362, 396, 396, 428, 434, 436, 439, 441, 462, 465, 483], "ζ = 3/8*": [68, 70, 94, 96, 132, 136, 151, 171, 176, 214, 301, 331, 348, 356, 396, 397, 429, 431, 444, 449, 452, 457, 463, 475], "ζ = 1/2": [84, 84, 90, 90, 143, 143, 167, 167, 181, 181, 315, 315, 352, 352, 396, 396, 430, 430, 450, 450, 457, 457, 465, 465]}, "(ζ, ζ, 0)": {"ζ = 0": [0, 0, 0, 51, 104, 104, 159, 193, 197, 270, 273, 340, 356, 393, 396, 397, 398, 427, 429, 438, 438, 465, 466, 491], "ζ = 1/8*": [33, 36, 64, 71, 106, 109, 158, 186, 188, 265, 272, 342, 354, 365, 400, 402, 422, 428, 428, 437, 438, 464, 466, 490], "ζ = 1/4*": [68, 72, 107, 112, 120, 126, 153, 160, 177, 250, 271, 332, 345, 349, 413, 414, 427, 429, 433, 434, 439, 458, 473, 488], "ζ = 3/8*": [101, 103, 121, 126, 132, 139, 144, 164, 184, 231, 272, 297, 345, 346, 419, 420, 431, 431, 433, 434, 441, 448, 485, 490], "ζ = 1/2": [119, 119, 125, 125, 128, 128, 156, 156, 218, 218, 272, 272, 346, 346, 419, 419, 433, 433, 435, 435, 442, 442, 491, 491]}, "(0, 0, ζ)": {"ζ = 0": [0, 0, 0, 51, 104, 104, 159, 193, 197, 270, 270, 340, 356, 393, 396, 396, 398, 427, 429, 429, 438, 438, 465, 521], "ζ = 1/8*": [44, 44, 68, 92, 133, 133, 175, 194, 198, 266, 266, 340, 356, 377, 389, 389, 392, 425, 425, 438, 442, 442, 461, 516], "ζ = 1/4*": [89, 89, 102, 172, 172, 173, 194, 200, 201, 264, 264, 340, 350, 353, 374, 374, 389, 421, 421, 441, 441, 451, 453, 502], "ζ = 3/8*": [125, 125, 139, 179, 179, 188, 207, 208, 235, 285, 285, 319, 341, 348, 359, 359, 408, 421, 421, 432, 432, 449, 457, 478], "ζ = 1/2": [140, 140, 169, 169, 176, 176, 210, 210, 282, 282, 303, 303, 344, 344, 346, 346, 423, 423, 425, 425, 437, 437, 460, 460]}}, "density_of_states": {"bin_width_cm-1": 40, "percent_of_modes": [0, 2, 9, 12, 12, 3, 3, 6, 12, 7, 20, 13, 2]}, "mean_frequency_cm-1": 302, "mean_frequency_by_element_cm-1": {"Al": 305, "P": 298}, "debye_temperature_of_the_mean_frequency_K": 579, "widest_gap_cm-1": 0, "zero_point_energy_meV_per_atom": 56.1, "vibrational_free_energy_meV_per_atom": {"50 K": 56, "100 K": 55, "200 K": 45, "298 K": 27, "600 K": -66, "1000 K": -246}, "vibrational_entropy_J_per_K_mol_atoms": {"50 K": 1.1, "100 K": 4.8, "200 K": 13.6, "298 K": 21.1, "600 K": 36.8, "1000 K": 49.1}, "isochoric_heat_capacity_J_per_K_mol_atoms": {"50 K": 2.9, "100 K": 8.4, "200 K": 16.8, "298 K": 20.5, "600 K": 23.7, "1000 K": 24.5}, "isochoric_specific_heat_at_298_K_J_per_g_K": 0.709, "mean_on_site_force_constant_N_per_m": {"Al": 175, "P": 193}, "rms_displacement_along_one_axis_at_298_K_Å": {"Al": 0.09, "P": 0.086}, "rms_displacement_along_one_axis_at_0_K_Å": {"Al": 0.052, "P": 0.05}, "rms_displacement_by_axis_at_298_K_Å": {"Al": {"c": 0.085, "perpendicular to c": 0.092}, "P": {"c": 0.083, "perpendicular to c": 0.088}}}, "measured": ["Measured on AlP (F-43m): Debye temperature 687 K (300 K).", "Measured on AlP (F-43m): heat capacity 10 cal/(mol K) (298 K).", "Measured on AlP (F-43m): heat capacity 42.14 J/(mol K) (300 K, handbook value).", "Measured on AlP (F-43m): heat capacity 42.04 J/(mol K) (298.15 K).", "Measured on AlP (F-43m): standard entropy 11.3 cal/(mol K) (298 K).", "Measured on AlP (zincblende, F-43m): standard entropy 47.3 J/(mol K), or 23.6 J/(K·mol of atoms) (298.15 K).", "Measured on AlP (zincblende, F-43m): standard entropy 47.3 J/(mol K) (298.15 K).", "Measured on AlP (cubic, F-43m): zone-centre LO phonon 15 THz.", "Measured on AlP (zincblende, F-43m): zone-centre LO phonon 62.1 meV.", "Measured on AlP (zincblende, F-43m): zone-centre LO phonon 62.1 meV, or 501 cm⁻¹."], "ground_state": {"method": "r²SCAN", "program": "dft", "energy_above_hull_meV_per_atom": 72, "magnetic_order": "none"}, "notes_on_the_results": {"notes": ["The zone's boundary is listed only where a wave doubles the cell. The softest mode there has 53% of its kinetic energy on P and 47% on Al, and moves the atoms mostly along c.", "The spectrum has no gap wider than 6 cm⁻¹.", "The remaining notes are on the crystal's structure and ground state.", "The crystal lies 72 meV per atom above another structure of this formula, a measured one (COD 9008831) in space group F-43m."]}, "run_times": {"this_property": ["r²SCAN single point, 5 runs (8 atoms, 128 k-points): 11 to 12 s each on 4 vCPUs, summing to 57 s.", "r²SCAN single point, 20 runs: from 7 s (16 atoms, 64 k-points) to 15 s (32 atoms, 32 k-points) on 16 vCPUs (AMD EPYC), summing to 3.5 min.", "r²SCAN DFPT permittivity and Born charges with their ground state (8 atoms, 80 k-points, 225-point k-mesh for the density and further k-points of its own for the field's response): 66 s on 4 vCPUs (Intel Xeon).", "phonopy, phonon spectrum and thermal properties from given force constants (8 atoms): 2 s on 4 vCPUs (AMD EPYC).", "phonopy, phonon density of states from given force constants (8 atoms): 2 s on 4 vCPUs (AMD EPYC).", "phonopy, phonon dispersion from given force constants (8 atoms): 2 s on 4 vCPUs (AMD EPYC).", "Together these used 64 vCPU-minutes."]}}